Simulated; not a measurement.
{"formula": "GdCuOS", "space_group": "P4/nmm", "property": "effective masses", "method": {"name": "r²SCAN without spin–orbit coupling or phonons, as the bare bands' conductivity masses, averaged over each edge's carriers at 300 K", "program": "The DFT code and BoltzTraP2 26.3.1", "known_error": "We have no test on magnets, whose masses depend strongly on the functional."}, "notes": ["A carrier's mass is the harmonic mean over directions.", "The distance to the next band is the least at one k-point, among the states within 0.1 eV of the edge.", "Spin–orbit coupling on its heavy atoms can change the masses markedly.", "The moments are held in their order, which a real crystal may have lost at 300 K. Another order, even of nearly the same energy, can halve or double a heavy mass.", "The remaining notes are on the crystal's structure and ground state.", "The gap in r²SCAN is typically 20 to 30% too narrow, by our tests.", "r²SCAN can choose the wrong magnetic order, or give one to a crystal that really has none."], "structure": {"origin_choice": 2, "cell": {"a": 3.843, "c": 8.378}, "sites": [["Gd", "2c", 0.25, 0.25, 0.3589], ["Cu", "2a", 0.75, 0.25, 0], ["O", "2b", 0.75, 0.25, 0.5], ["S", "2c", 0.25, 0.25, 0.8294]], "relaxed_in": "r²SCAN", "starting_structure": "a calculated one from the Open Quantum Materials Database"}, "values": {"electron_mass_mₑ": 0.4, "electron_masses_by_direction_mₑ": {"in the ab plane": 0.34, "along c": 0.62}, "electron_density_of_states_mass_mₑ": 0.39, "effective_density_of_conduction_states_at_300_K_per_cm3": 6.2e+18, "conduction_bottom_at": "Γ", "distance_to_the_next_conduction_band_of_its_spin_eV": 0.19, "hole_mass_mₑ": 1.2, "hole_masses_by_direction_mₑ": {"in the ab plane": 0.9, "along c": 4.0}, "hole_density_of_states_mass_mₑ": 2.7, "effective_density_of_valence_states_at_300_K_per_cm3": 1.1e+20, "valence_top_at": "Γ", "distance_to_the_next_valence_band_of_its_spin_eV": 0.0}, "ground_state": {"method": "r²SCAN", "program": "dft", "energy_above_hull_meV_per_atom": 17, "magnetic_order": "antiferromagnetic"}, "notes_on_the_results": {"notes": ["Two bands of one spin meet at the valence top, to within 5 meV."]}, "run_times": {"this_property": ["r²SCAN single point with band energies, 2 runs (8 atoms, 294 k-points, spin-polarised): 27 s (bands at 1 k-point) and 47 s (bands at 56 k-points) on 4 vCPUs (Intel Xeon).", "r²SCAN single point with band energies, 5 runs (8 atoms, 294 k-points, spin-polarised): from 11 s (bands at 103 k-points) to 22 s (bands at 320 k-points) on 16 vCPUs (AMD EPYC), summing to 80 s.", "BoltzTraP2, band interpolation and Boltzmann transport (8 atoms, 10 bands, 418 irreducible k-points): 24 s on 4 vCPUs (AMD EPYC).", "Together these used 28 vCPU-minutes."]}}